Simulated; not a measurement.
{"formula": "Ca2MgPt2In3", "space_group": "Cm", "property": "plasma frequency and Fermi velocity", "method": {"name": "r²SCAN", "program": "The DFT code and BoltzTraP2 26.3.1", "known_error": "In our tests on 28 metals, its plasma frequencies missed the measured ones by 13% in the median and were mostly too high, most of all in the magnets Fe and FeSn, at 1.7 and 2.6 times the measured."}, "notes": ["BoltzTraP2 interpolated the bands from 2249 irreducible k-points. The sums over the Fermi surface are at 300 K, without spin–orbit coupling. The plasma frequency is Drude's, unscreened. All electrons are taken to have one mean free path λ, which isn't calculated. Correlations that make electrons heavier are left out."], "values": {"plasma_frequency_eV": 4.22, "rms_fermi_velocity_1e5_m_per_s": 5.83, "resistivity_times_mean_free_path_1e-16_ohm_m2": 17.3, "lowest_plasma_frequency_eV": 3.33, "highest_plasma_frequency_eV": 4.86, "resistivity_times_mean_free_path_along_best_axis_1e-16_ohm_m2": 12.8, "resistivity_times_mean_free_path_along_worst_axis_1e-16_ohm_m2": 27.0}, "structure": {"cell": {"a": 10.361, "b": 4.353, "c": 8.013, "beta": 90.28}, "sites": [["Ca", "2a", 0, 0, 0], ["Ca", "2a", 0.1272, 0, 0.4989], ["Mg", "2a", 0.4061, 0, 0.3039], ["Pt", "2a", 0.2865, 0, 0.9976], ["Pt", "2a", 0.843, 0, 0.4976], ["In", "2a", 0.4196, 0, 0.6931], ["In", "2a", 0.7095, 0, 0.1986], ["In", "2a", 0.711, 0, 0.8024]], "relaxed_in": "r²SCAN", "starting_structure": "a calculated one from the Open Quantum Materials Database"}, "ground_state": {"method": "r²SCAN", "program": "dft", "energy_above_hull_meV_per_atom": 3, "magnetic_order": "none"}, "notes_on_the_results": {"notes": ["The plasma frequency is 4.86 eV along b, 4.32 at 6° from the normal to the ab plane and 3.33 at 6° from a, with a root mean square of 4.22. On their own k-mesh, these sums have 0.45 states per eV and atom at the Fermi level.", "The resistivity times λ is 12.8 × 10⁻¹⁶ Ω m² along b, 17.3 at 8° from the normal to the ab plane and 27.0 at 8° from a, with a harmonic mean of 17.3."]}, "run_times": {"this_property": ["r²SCAN single point with band energies, 8 runs (8 atoms, 240 k-points): from 16 s (bands at 124 k-points) to 50 s (bands at 1,125 k-points) on 16 vCPUs (AMD EPYC), summing to 4.0 min.", "BoltzTraP2, band interpolation and Boltzmann transport, 4 runs (8 atoms, 5 bands): from 6 s (124 irreducible k-points) to 23 s (2,249 irreducible k-points) on 4 vCPUs (Intel Xeon), summing to 43 s.", "Together these used 67 vCPU-minutes."]}}